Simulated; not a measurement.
{"formula": "HfCo2Cu", "space_group": "P4/mmm", "property": "plasma frequency and Fermi velocity", "method": {"name": "r²SCAN", "program": "The DFT code and BoltzTraP2 26.3.1", "known_error": "In our tests on 28 metals, its plasma frequencies missed the measured ones by 13% in the median and were mostly too high, most of all in the magnets Fe and FeSn, at 1.7 and 2.6 times the measured."}, "notes": ["BoltzTraP2 interpolated the bands from 343 irreducible k-points. The sums over the Fermi surface are at 300 K, without spin–orbit coupling. The plasma frequency is Drude's, unscreened. All electrons are taken to have one mean free path λ, which isn't calculated. Correlations that make electrons heavier are left out.", "These are the figures of the magnetic order that is given, and can change much with that order.", "The remaining notes are on the crystal's structure and ground state.", "r²SCAN puts the magnetic metals Cr, Fe and Co too low in energy beside many of their compounds, so one that has been made can seem unstable, most of all where that element is among its competing phases.", "r²SCAN can give a metal moments that are too large, or that the real one lacks, and can choose the wrong order."], "values": {"plasma_frequency_eV": 3.43, "rms_fermi_velocity_1e5_m_per_s": 3.83, "resistivity_times_mean_free_path_1e-16_ohm_m2": 18.3, "lowest_plasma_frequency_eV": 2.93, "highest_plasma_frequency_eV": 3.65, "resistivity_times_mean_free_path_along_best_axis_1e-16_ohm_m2": 16.1, "resistivity_times_mean_free_path_along_worst_axis_1e-16_ohm_m2": 25.5, "spin_polarisation_of_current_percent": -30}, "structure": {"cell": {"a": 3.824, "c": 3.508}, "sites": [["Hf", "1a", 0, 0, 0], ["Co", "2e", 0, 0.5, 0.5], ["Cu", "1c", 0.5, 0.5, 0]], "relaxed_in": "r²SCAN", "starting_structure": "a calculated one from the Alexandria database"}, "ground_state": {"method": "r²SCAN", "program": "dft", "energy_above_hull_meV_per_atom": 159, "magnetic_order": "ferromagnetic"}, "notes_on_the_results": {"notes": ["The plasma frequency is 3.65 eV in the ab plane and 2.93 along c, with a root mean square of 3.43.", "The resistivity times λ is 16.1 × 10⁻¹⁶ Ω m² in the ab plane and 25.5 along c, with a harmonic mean of 18.3.", "The mean plasma frequency is 2.03 eV for the majority spin and 2.76 eV for the minority spin, which add in squares. In these sums the two spins have 0.03 and 0.37 states per eV and atom, with root-mean-square velocities of 8.66 and 3.19 × 10⁵ m/s. With one relaxation time, the current's spin polarisation is 30%, in favour of the minority spin."]}, "run_times": {"this_property": ["r²SCAN single point with band energies (4 atoms, 4,056 k-points, bands at 140 k-points, spin-polarised): 50 s on 4 vCPUs (Intel Xeon).", "r²SCAN single point with band energies, 2 runs (4 atoms, 4,056 k-points, spin-polarised): 11 s (bands at 343 k-points) and 19 s (bands at 320 k-points) on 16 vCPUs.", "BoltzTraP2, band interpolation and Boltzmann transport, 2 runs (4 atoms): 17 s (10 bands, 140 irreducible k-points) and 19 s (11 bands, 343 irreducible k-points) on 4 vCPUs (AMD EPYC).", "Together these used 14 vCPU-minutes."]}}